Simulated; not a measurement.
{"formula": "CoPt12Sn3", "space_group": "P4/mmm", "property": "orbital make-up of the electronic states", "method": {"name": "r²SCAN, with Löwdin's projections of the states", "program": "our DFT code", "known_error": "In our tests on 61 crystals, our DFT code and VASP agreed within 0.05 eV on a centre and 1 point on a share nine times in ten, but another choice of orbitals often changes a share by 10 to 60% of itself, and typically moves a centre by 0.1 eV, or by 0.3 for an early metal's d and 0.7 for a metal's p."}, "notes": ["Our DFT code projects the states on free atoms' orbitals, made orthogonal by Löwdin's method, and our own script averages over energy, so counts and shares are approximate.", "A shell's centre is the mean energy of the middle 80% of its filled states, over all its element's atoms, and its marks are the means around their 10% and 90% points. Its count includes its share of the bonds, so a formally empty shell has one too.", "Energies are from the Fermi level, and states are counted down to −12 eV, or −17 for Sn 5s and Sn 5p. A shell may have gaps between its marks, so its centre is a mean and needn't be a level. Weight in a distant band can pull a mark far out, and the centre too.", "Densities of states are of both spins, and are converged to about 5%, except beside narrow peaks and in dips. Those at the Fermi level are averaged over about 0.1 eV, so beside a steep edge they take in its tail.", "The rest of the states lies in shells that aren't named, such as most elements' outer s, or in no orbital, as between the atoms. Most metals' empty p shells aren't projected on, so their neighbours' counts and shares take in part of that weight.", "These states are calculated without spin–orbit coupling, which would split Pt 5d and Sn 5p.", "The remaining notes are on the crystal's structure and ground state.", "r²SCAN puts the magnetic metals Cr, Fe and Co too low in energy beside many of their compounds, so one that has been made can seem unstable, most of all where that element is among its competing phases.", "r²SCAN can give a metal moments that are too large, or that the real one lacks, and can choose the wrong order."], "caution": "The crystal's structure or ground state is in some doubt; see the notes after the results.", "values": {"filled_shells": {"Co 3d": {"electrons_per_atom": 7.5, "centre_eV": -3.11, "lower_mark_eV": -5.3, "upper_mark_eV": -0.9}, "Pt 5d": {"electrons_per_atom": 9.0, "centre_eV": -3.45, "lower_mark_eV": -5.9, "upper_mark_eV": -1.1}, "Sn 5s": {"electrons_per_atom": 1.4, "centre_eV": -8.18, "lower_mark_eV": -10.8, "upper_mark_eV": -1.2}, "Sn 5p": {"electrons_per_atom": 2.5, "centre_eV": -5.38, "lower_mark_eV": -7.8, "upper_mark_eV": -2.1}}, "states_at_the_fermi_level_per_eV_per_atom": 0.48, "mean_states_per_eV_per_atom_in_ranges_from_the_fermi_level": {"−1.5 to 0 eV": 0.84, "−0.3 to 0 eV": 0.61, "0 to 0.3 eV": 0.38, "0 to 1.5 eV": 0.46}, "shares_at_the_fermi_level_percent": {"Pt 5d": 85, "Co 3d": 6, "Sn 5p": 3, "Sn 5s": 1, "the rest": 6}, "states_at_the_fermi_level_per_eV_per_atom_of_its_element": {"Co 3d": 0.46, "Pt 5d": 0.54, "Sn 5s": 0.023, "Sn 5p": 0.068}}, "structure": {"cell": {"a": 3.987, "c": 15.975}, "sites": [["Co", "1a", 0, 0, 0], ["Pt", "1c", 0.5, 0.5, 0], ["Pt", "1d", 0.5, 0.5, 0.5], ["Pt", "2h", 0.5, 0.5, 0.2463], ["Pt", "4i", 0, 0.5, 0.117], ["Pt", "4i", 0, 0.5, 0.3727], ["Sn", "1b", 0, 0, 0.5], ["Sn", "2g", 0, 0, 0.2427]], "relaxed_in": "r²SCAN", "starting_structure": "a calculated one from the Alexandria database"}, "ground_state": {"method": "r²SCAN", "program": "our DFT code", "energy_above_hull_meV_per_atom": 11, "magnetic_order": "antiferromagnetic", "kind_of_order_is_decided_in_this_method": false}, "notes_on_the_results": {"notes": ["Within 1.5 eV of the Fermi level the density of states, per eV and atom and averaged over about 0.1 eV, is highest (1.38) at −1.35 eV. Within 1.5 eV of the Fermi level it is lowest (0.28) at +0.45 eV.", "The remaining notes are on the crystal's structure and ground state.", "The magnetic order is undecided, since the lowest states are too close to rank with confidence."]}, "run_times": {"this_property": ["Our DFT code, r²SCAN single point with density of states (32 atoms, 243 k-points, 867-point k-mesh for the density of states, spin-polarised): 5.3 min on 16 vCPUs (Intel Xeon)."]}}